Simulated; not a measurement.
{"material": "amorphous Fe₅₉P₂₃Si₁₈", "nominal_atomic_percent": {"Fe": 59.0, "P": 23.0, "Si": 18.0}, "how_its_cells_were_made": "The learned potential PET-OMat-S 1.0 cooled 4 melts of about 100 atoms (starting temperature 1400 to 1600 K) at 15 to 18 K/ps, with its pressure corrected to DFT's, to 45% of their starting temperature, and then to 300 K in a few ps. VASP, in r²SCAN at one k-point, with collinear spin from a ferromagnetic start, then relaxed each glass's atoms and volume at 0 K. So fast a quench leaves more disorder than a real glass has, and the composition may really crystallise or unmix.", "cell": "Number 3 of 3. One cell's values scatter about the glass's.", "atoms_in_the_cell": {"Fe": 60, "P": 24, "Si": 18}, "structure": {"method": "A learned potential's quench, relaxed in r²SCAN by VASP.", "cubic_cell_side_angstrom": 10.616, "positions_angstrom": {"Fe": [[7.89, 5.3, 3.6], [1.62, 2.61, 8.2], [2.96, 4.97, 5.28], [1.65, 6.82, 3.41], [7.5, 9.52, 5.68], [6.24, 0.65, 1.67], [8.39, 3.44, 9.76], [6.5, 7.09, 5.28], [6.07, 1.69, 5.99], [8.17, 3.79, 1.53], [5.23, 5.15, 3.64], [8.01, 3.12, 7.38], [2.4, 0.71, 2.06], [8.27, 7.77, 3.6], [10.5, 4.31, 7.96], [10.38, 6.86, 10.38], [0.95, 4.39, 3.74], [6.28, 2.77, 3.36], [7.9, 9.54, 8.6], [3.95, 7.41, 2.09], [5.19, 3.63, 7.19], [9.41, 7.28, 8.02], [3.23, 2.32, 6.35], [8.4, 6.3, 1.34], [3.14, 9.35, 3.91], [0.4, 9.29, 0.77], [2.81, 6.78, 7.32], [10.09, 1.75, 6.46], [5.97, 2.89, 0.41], [6.88, 4.5, 5.61], [8.55, 10.29, 0.42], [4.06, 2.76, 9.29], [3.53, 10.5, 6.18], [9.8, 9.96, 7.1], [3.08, 2.89, 3.6], [1.26, 5.17, 1.27], [8.52, 1.47, 2.75], [3.03, 0.09, 8.67], [4.55, 0.87, 3.87], [10.04, 10.1, 2.88], [0.56, 6.03, 6.08], [4.15, 8.83, 10.37], [6.06, 7.8, 9.18], [6.86, 5.79, 7.77], [6.73, 8.07, 1.02], [2.63, 6.65, 10.01], [6.54, 5.42, 10.49], [4.12, 4.66, 0.92], [6.57, 1.48, 9.06], [1.17, 8.71, 7.59], [5.52, 9.81, 7.61], [4.45, 5.36, 8.94], [0.39, 2.97, 10.44], [0.81, 10.04, 5.22], [0.38, 1.89, 3.94], [0.47, 0.46, 9.38], [4.07, 7.12, 4.59], [5.82, 9.17, 3.36], [4.38, 0.64, 0.18], [9.58, 4.22, 5.24]], "P": [[9.21, 8.32, 1.55], [9.97, 9.15, 9.36], [1.15, 8.92, 3.16], [9.84, 4.73, 0.41], [2.28, 10.01, 0.05], [6.3, 3.87, 9.02], [7.27, 7.94, 7.26], [4.81, 6.73, 0.14], [1.54, 7.39, 1.24], [9.88, 2.23, 8.66], [2.37, 0.89, 4.49], [9.48, 3.47, 3.18], [8.0, 6.81, 9.72], [4.68, 1.26, 7.75], [4.24, 9.77, 1.94], [9.32, 0.16, 4.84], [5.08, 9.09, 5.38], [0.92, 6.36, 8.39], [4.82, 3.4, 4.96], [3.69, 8.55, 8.22], [8.83, 5.35, 6.9], [6.24, 4.58, 1.85], [6.19, 7.03, 3.01], [7.91, 1.78, 0.55]], "Si": [[6.79, 0.57, 4.15], [7.85, 0.73, 7.18], [6.28, 9.95, 10.15], [1.11, 3.51, 5.95], [10.1, 6.36, 3.99], [2.29, 1.71, 10.39], [1.39, 2.91, 1.92], [9.73, 8.09, 5.71], [1.95, 7.9, 5.47], [7.81, 9.8, 2.56], [8.17, 2.45, 5.0], [2.88, 4.45, 7.54], [4.26, 2.32, 1.76], [4.83, 5.95, 6.55], [2.31, 4.25, 10.0], [10.51, 1.02, 1.18], [3.06, 5.18, 2.9], [1.39, 0.5, 7.15]]}}, "density": {"method": "The volume that VASP's r²SCAN gave after the learned potential's quench.", "known_error": "Against 31 measured amorphous metals it was 3% high on average, and its root-mean-square error in a change was 9%.", "g_per_cm3": 6.38}}